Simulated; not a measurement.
{"formula": "CaSc2O4", "space_group": "Pnma", "property": "lattice thermal conductivity", "of": {"temperature_K": 300}, "method": {"name": "the phonons' Boltzmann equation with three-phonon, four-phonon and isotope scattering, and wave-like tunnelling between branches, on forces from r²SCAN", "program": "The DFT code, phono3py 4.13 and FourPhonon 1.3, with our own scripts for the force constants", "known_error": "In our test of r²SCAN near 300 K on 44 crystals that are bonded in three dimensions, it lay typically 13% above single crystals' measured values and 50% above polycrystals', and one in ten was off by a factor of 2."}, "notes": ["The conductivity is a mean over directions, for the perfect lattice as it is at 0 K, whether or not that survives to this temperature.", "The force constants were fitted to the forces in 50 randomly displaced supercells, with Born charges found by perturbation theory with r²SCAN.", "The strongest bonds set the cubic forces' share, which says little of a loosely held atom.", "The carriers' medians are weighted by the heat that each mode carries, and that of the free path needn't be the product of the other two. These medians follow whichever modes still carry the heat, so more scattering can raise them.", "The carriers' speed along a direction is only its part that way, and the figures that name no direction are of the mean.", "Branches are counted from the lowest at each wavevector.", "The phonons' mesh has 195 wavevectors, and a listed mode's share of the heat is that of all its equivalent wavevectors together. The modes nearest Γ also stand for the longer waves that the mesh misses, so their shares, and those of the lowest frequencies, depend on the mesh.", "Tunnelling between branches is in the conductivity, and is left out of the shares of the heat and of the medians.", "The grains' walls are taken to scatter every phonon. The values by axis within one grain have the bulk crystal's tunnelling.", "An element's sites are numbered in the order in which the structure lists them.", "Wavevectors q are in the reciprocal axes of the conventional cell.", "The remaining notes are on the crystal's structure and ground state.", "The gap in r²SCAN is typically 20 to 30% too narrow, by our tests."], "structure": {"cell": {"a": 9.44, "b": 3.138, "c": 11.095}, "sites": [["Ca", "4c", 0.2443, 0.25, 0.1527], ["Sc", "4c", 0.0701, 0.25, 0.3876], ["Sc", "4c", 0.0802, 0.25, 0.893], ["O", "4c", 0.08, 0.25, 0.5756], ["O", "4c", 0.2923, 0.25, 0.8281], ["O", "4c", 0.3765, 0.25, 0.524], ["O", "4c", 0.4781, 0.25, 0.284]], "relaxed_in": "r²SCAN", "starting_structure": "a measured one from the Crystallography Open Database"}, "values": {"conductivity_W_per_m_K": 7.0, "conductivity_by_axis_W_per_m_K": {"a": 4.8, "b": 11, "c": 4.8}, "isotopically_pure_conductivity_W_per_m_K": 7.1, "conductivity_in_100_nm_grains_W_per_m_K": 5.4, "conductivity_by_axis_within_one_100_nm_grain_W_per_m_K": {"a": 3.5, "b": 9.1, "c": 3.6}, "frequency_below_which_heat_is_carried_in_100_nm_grains_cm-1": {"50%": 131, "90%": 299}, "percent_of_heat_by_the_lowest_three_branches_in_100_nm_grains": 40, "lattice_thermal_diffusivity_mm2_per_s": 2.5, "isochoric_heat_capacity_MJ_per_m3_K": 2.77, "heat_carriers": {"median_free_path_nm": 20, "median_speed_km_per_s": 4.2, "median_lifetime_ps": 4.2, "percent_of_heat_capacity_that_carries_half_the_heat": 1.0}, "heat_carriers_along_the_best_direction": {"median_speed_km_per_s": 3.2, "median_lifetime_ps": 2.5, "percent_of_heat_capacity_that_carries_half_the_heat": 1.8}, "heat_carriers_along_the_worst_direction": {"median_speed_km_per_s": 3.3, "median_lifetime_ps": 5.9, "percent_of_heat_capacity_that_carries_half_the_heat": 0.28}, "frequency_below_which_heat_is_carried_cm-1": {"50%": 105, "90%": 269}, "percent_of_heat_by_frequency_cm-1": {"0 to 50": 10, "50 to 100": 37, "100 to 150": 18, "150 to 200": 12, "200 to 250": 10, "250 to 300": 5, "300 to 350": 3, "over 350": 5}, "percent_of_heat_by_branch": {"1": 17, "2": 21, "3": 14, "4": 3, "5": 7, "6": 2, "7 to 84": 37}, "modes_that_carry_the_most_heat": [{"branch": 3, "at": "q = (0, 1/13, 0)", "equivalent_wavevectors": 2, "frequency_cm-1": 78, "speed_km_per_s": 9.2, "lifetime_ps": 17, "percent_of_heat": 5.1}, {"branch": 2, "at": "q = (1/5, 1/13, 1/3)", "equivalent_wavevectors": 8, "frequency_cm-1": 76, "speed_km_per_s": 5.0, "lifetime_ps": 12, "percent_of_heat": 3.6}, {"branch": 3, "at": "q = (1/5, 1/13, 0)", "equivalent_wavevectors": 4, "frequency_cm-1": 90, "speed_km_per_s": 8.3, "lifetime_ps": 7.8, "percent_of_heat": 3.2}, {"branch": 2, "at": "q = (0, 1/13, 1/3)", "equivalent_wavevectors": 4, "frequency_cm-1": 68, "speed_km_per_s": 4.9, "lifetime_ps": 18, "percent_of_heat": 3.0}, {"branch": 3, "at": "q = (1/5, 0, 0)", "equivalent_wavevectors": 2, "frequency_cm-1": 55, "speed_km_per_s": 7.7, "lifetime_ps": 13, "percent_of_heat": 2.2}, {"branch": 2, "at": "q = (1/5, 1/13, 0)", "equivalent_wavevectors": 4, "frequency_cm-1": 55, "speed_km_per_s": 5.1, "lifetime_ps": 14, "percent_of_heat": 2.1}, {"branch": 1, "at": "q = (0, 1/13, 0)", "equivalent_wavevectors": 2, "frequency_cm-1": 36, "speed_km_per_s": 4.4, "lifetime_ps": 26, "percent_of_heat": 1.8}, {"branch": 5, "at": "q = (0, 1/13, 1/3)", "equivalent_wavevectors": 4, "frequency_cm-1": 111, "speed_km_per_s": 7.8, "lifetime_ps": 4.3, "percent_of_heat": 1.8}], "heat_capacity_weighted_anharmonic_linewidth_percent_of_frequency": 1.8, "cubic_forces_at_classical_thermal_displacements_percent_of_harmonic": 13, "four_phonon_percent_of_heat_carrying_phonons_scattering": 9, "tunnelling_percent_of_conductivity": 10}, "ground_state": {"method": "r²SCAN", "program": "dft", "energy_above_hull_meV_per_atom": 0, "magnetic_order": "none"}, "notes_on_the_results": {"notes": ["The conductivity would be 10% higher without four-phonon scattering, and 1% lower in the relaxation-time approximation.", "Our own correction for the longest sound waves, which phono3py's mesh samples poorly, gives 14% of the conductivity.", "Tunnelling isn't calculated again for the mean values without four-phonon scattering, with one isotope of each element and in grains, but is held at 0.68 W/(m K).", "By the fitted force constants, the lowest optical mode at Γ is 108 cm⁻¹, moving the atoms mostly along b, with 68% of its kinetic energy on Sc (68% on Sc1), 19% on O (12% on O1) and 13% on Ca; and the lowest mode of the waves that double the cell, at q = (0, 0, 1/2), is 67 cm⁻¹, moving the atoms mostly along a, with 47% of its kinetic energy on Sc (24% on Sc1 and 23% on Sc2), 32% on O and 21% on Ca.", "A separate calculation of its harmonic spectrum, by frozen waves, found no imaginary mode at its own wavevectors."]}, "run_times": {"this_property": ["Drawing of randomly displaced supercells: 2 s on 4 vCPUs (AMD EPYC).", "r²SCAN single point, 54 runs: from 13 s (140 atoms, 2 k-points) to 72 s (140 atoms, 2×2×2 k-mesh) on 16 vCPUs (AMD EPYC), summing to 20 min.", "r²SCAN DFPT permittivity and Born charges with their ground state (28 atoms, 32 k-points, further k-points of its own for the field's response): 22 s on 16 vCPUs (AMD EPYC).", "phono3py and FourPhonon, phonon Boltzmann transport with three-phonon scattering and randomly sampled four-phonon processes, after a fit of force constants to given forces (28 atoms, 195 three-phonon q-points): 5.8 min on 16 vCPUs (AMD EPYC).", "Together these used 7.0 vCPU-hours."]}}